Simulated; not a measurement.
{"formula": "CdSe", "space_group": "P6_3mc", "property": "barrier to an ion's migration", "of": {"ion": "Cd", "charge": 2, "mechanism": "interstitial", "path": "the easiest that leads in all three directions"}, "method": {"name": "r²SCAN+rVV10 in a supercell, on paths from nudged elastic bands in the learned potential PET-MAD", "program": "The DFT code, with UPET 0.3.1 and ASE 3.30 for the paths", "known_error": "For insulators' own interstitials we have compared only four barriers with measurements, and plain r²SCAN was 0.2 to 0.4 eV too low for F in three fluorites, and 0.06 for Ag in AgBr."}, "notes": ["The barrier is the least energy, above the lowest form of one isolated interstitial, at which the hops that were found join into one network in three directions. The energy to make the interstitial, its binding to other defects, and zero-point motion are left out.", "The supercell has 48 atoms and repeats every 11.1 Å, with the crystal's lattice held. The interstitial is made by adding Cd²⁺, against a uniform background charge, so no polaron goes with it.", "The potential's own values, the hops' lengths, the neighbours at the saddle and the size corrections come from structures that the learned potential PET-MAD relaxed and DFT didn't. The potential was trained on r²SCAN, and has no notion of charge.", "Each energy has its own size correction, for the strain between the defect and its periodic copies, which the potential finds in a cell of 192 atoms.", "The limiting hop is that of DFT's path, and needn't be the one that sets the potential's own barrier.", "Fixed settings of the search for hops, unless a run says otherwise: BFGS relaxes the defect's forms to 0.015 eV/Å or for 150 steps, whichever comes first. A band starts with 5 to 9 images between its ends, and has springs of 1 eV/Å² and the improved tangent. FIRE moves it to 0.3 eV/Å or for 25 steps, and then, with its top image climbing and looser limits for the others, to 0.04 eV/Å or for 80 steps. A band that passes a resting place is split there. A top image that hasn't settled is then moved on its own, by BFGS. A hop is given up if its ends relax to other places, if over 0.12 eV/Å is left on its top image, or if an atom jumps over 2.2 Å between images. In a larger cell BFGS relaxes each form and saddle to 0.01 eV/Å or for 110 steps, with a saddle kept from moving along its band. Any band still running 120 minutes into the search is stopped, and so is any relaxation at 180 minutes.", "Fixed settings of DFT's correction of a hop: it takes up to 10 quasi-Newton steps, which start from the potential's force constants and move no atom over 0.2 Å. They end once the next is predicted to change the energy by under 0.02 eV, or 0.06 after the last that is allowed, and that change is added. A saddle whose first forces reach 0.15 eV/Å (rms) is also tested by a step off it."], "caution": "Some of these results are doubtful; see the notes after them.", "structure": {"cell": {"a": 4.317, "c": 7.041}, "sites": [["Cd", "2b", "1/3", "2/3", 0], ["Se", "2b", "1/3", "2/3", 0.3759]], "relaxed_in": "r²SCAN+rVV10", "starting_structure": "a measured one from the Crystallography Open Database"}, "values": {"barrier_in_all_three_directions_eV": 0.38, "hops_calculated_in_DFT": [{"between": "form A and form B", "atoms_move_by_Å": [2.72, 2.08], "saddle_above_the_lowest_form_eV": 0.35}, {"between": "form A and form A", "atoms_move_by_Å": [3.5, 2.71], "saddle_above_the_lowest_form_eV": 0.38}, {"between": "form A and form B", "atoms_move_by_Å": [3.5, 2.87], "saddle_above_the_lowest_form_eV": 0.39}], "energy_above_the_lowest_form_eV": {"form A": 0.0, "form B": 0.35}, "neighbours_of_the_ion_that_moves_farthest": {"at_the_limiting_saddle": "3 Se at 2.56 to 2.62 Å and 3 Cd at 2.96 to 3.03 Å", "nearest_other_atom_there": "Se at 3.76 Å", "nearest_Se_there_had_they_not_moved": "2.47 to 2.58 Å", "nearest_Se_when_it_is_on_its_lattice_site": "4 at 2.64 Å"}, "size_correction_in_the_barrier_eV": -0.12, "by_the_learned_potential_alone": {"barrier_in_all_three_directions_eV": 0.33, "energies_along_the_limiting_hop_without_size_correction_eV": [0.0, 0.18, 0.24, 0.26, 0.32, 0.43, 0.47, 0.23, 0.0], "limiting_hop_bows_by_Å": 1.1}}, "ground_state": {"method": "r²SCAN+rVV10", "program": "dft", "energy_above_hull_meV_per_atom": 0, "magnetic_order": "none"}, "notes_on_the_results": {"notes": ["As the potential relaxes it, without DFT, the interstitial can rest in several forms. Form A is at (0.00, 0.00, 0.15), with 6 Se at 2.84 to 3.09 Å and 4 Cd at 3.06 to 3.58 Å. Form B, which is 0.29 eV higher, is at (0.67, 0.33, 0.20), with 4 Se at 2.56 to 2.71 Å and 4 Cd at 2.75 to 3.12 Å.", "For the limiting saddle, the other form and the other saddles, DFT's energy is that of a structure which the potential relaxed and DFT didn't, since DFT's forces on it were already small.", "On the potential's interstitial and saddle, r²SCAN+rVV10 found forces of 0.07 eV/Å (rms). Relaxing the interstitial in r²SCAN+rVV10 moved atoms by up to 0.07 Å. That took 1 step for the interstitial.", "The easiest path, which crosses the crystal in the ab plane, takes 0.35 eV, by a calculation that rests partly on structures which only the potential relaxed.", "In the supercell the potential has 0.37 eV for the saddle that limits its own easiest path, and on the same structures, with no atom moved, a second potential, PET-OMat, has 0.70 eV.", "The search follows a limited number of forms and hops, and can miss a lower path. Of 14 candidate hops, 11 were followed to a saddle, and 4 of those proved to be several hops in a row.", "The remaining notes are on the crystal's structure and ground state.", "At its size, the gap in r²SCAN+rVV10 is typically 20 to 40% too narrow, by our tests, and can be under half the real one."]}, "run_times": {"this_property": ["The learned potential PET-MAD, relaxations and nudged elastic bands for an interstitial's hops (49 atoms, at least 11 paths, minima and saddles relaxed again with 193 atoms): 16 min on 16 vCPUs (Intel Xeon).", "The learned potential PET-MAD, finite-difference Hessian to precondition DFT's steps, 5 runs (49 atoms): 22 to 27 s each on 4 vCPUs (Intel Xeon), summing to 2.0 min.", "r²SCAN+rVV10 single point, 6 runs (49 atoms, 1 k-point, charged cell): 3.4 to 4.2 min each on 4 vCPUs, summing to 24 min.", "Together these used 5.9 vCPU-hours."]}}